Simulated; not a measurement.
{"formula": "Ag3NbTe2S2", "space_group": "Cmm2", "property": "phonon spectrum", "method": {"name": "harmonic phonons by finite displacements in r²SCAN+rVV10", "program": "The DFT code for the forces and phonopy 4.13 for the interpolation, with our own scripts for the force constants and sums", "known_error": "In our tests of r²SCAN on insulators without moments, the highest optical frequency at Γ, without any longitudinal shift, was typically 1.3% from the measured one (91 crystals) and the entropy at 298 K 1.2% (62), with nine in ten within about 6 and 4%, but one soft polar mode was 30% too low."}, "notes": ["The force constants are from frozen waves at 6 distinct wavevectors, on a superlattice that is at least 12 Å across.", "The LO–TO splitting is from Born charges and ε∞ found by perturbation theory with r²SCAN.", "The optical frequencies at Γ are without the shift of the longitudinal modes.", "The sums over the modes are given whether or not the crystal survives to each temperature, and leave out anharmonicity and thermal expansion.", "An instability between the calculated wavevectors could be missed, as could a weak one to a uniform strain.", "The Debye temperature is that of a Debye spectrum with the same mean frequency, and can lie far from the usual one, which rests on the sound waves.", "The dispersion's lines are in the reciprocal axes of the conventional cell, and run from Γ up to the wave that doubles the primitive cell. A point with * is interpolated, which is least sure for the lowest branches, and can make a real mode imaginary. At ζ = 0 the longitudinal modes have their shift for that direction.", "Wavevectors q are in the reciprocal axes of the conventional cell.", "The values leave out spin–orbit coupling.", "The remaining notes are on the crystal's structure and ground state.", "r²SCAN+rVV10 puts Cu's and Ag's filled d levels too high, so such a compound's gap is typically 0.6 to 1.1 eV too narrow, and can close."], "structure": {"cell": {"a": 8.4, "b": 9.036, "c": 6.126}, "sites": [["Ag", "2a", 0, 0, 0], ["Ag", "4c", 0.25, 0.25, 0.4954], ["Nb", "2a", 0, 0, 0.4981], ["Te", "4d", 0.267, 0, 0.7504], ["S", "4e", 0, 0.2091, 0.2779]], "relaxed_in": "r²SCAN+rVV10", "starting_structure": "a calculated one from the Open Quantum Materials Database"}, "values": {"has_imaginary_modes": false, "highest_frequency_cm-1": 400, "optical_frequencies_at_gamma_cm-1": [36, 40, 41, 95, 101, 101, 116, 116, 125, 136, 145, 146, 150, 205, 225, 234, 249, 264, 269, 390, 390], "highest_longitudinal_frequency_at_gamma_cm-1": 399, "frequencies_at_zone_boundary_cm-1": {"q = (1, 0, 0)": [17, 36, 36, 41, 55, 62, 83, 98, 108, 118, 118, 124, 139, 143, 148, 148, 211, 223, 235, 246, 268, 270, 392, 396], "q = (1/2, 1/2, 1/2)": [18, 39, 40, 41, 58, 59, 82, 100, 104, 118, 119, 125, 140, 143, 147, 152, 205, 226, 234, 249, 265, 270, 392, 394], "q = (0, 0, 1/2)": [19, 19, 34, 42, 44, 56, 94, 95, 101, 115, 120, 126, 136, 146, 148, 151, 202, 228, 234, 250, 262, 272, 389, 395], "q = (1/2, 1/2, 0)": [19, 28, 39, 40, 43, 58, 95, 100, 100, 114, 118, 124, 138, 142, 146, 151, 207, 223, 235, 248, 267, 268, 389, 393], "q = (1, 0, 1/2)": [20, 21, 21, 56, 61, 65, 82, 82, 117, 118, 124, 127, 140, 144, 149, 150, 210, 228, 232, 246, 268, 270, 395, 400]}, "dispersion_cm-1": {"(ζ, 0, 0)": {"ζ = 0": [0, 0, 0, 36, 40, 41, 96, 101, 101, 116, 117, 125, 136, 145, 146, 150, 205, 226, 234, 249, 266, 269, 390, 390], "ζ = 1/4*": [9, 17, 29, 39, 40, 40, 97, 100, 101, 115, 118, 124, 137, 145, 145, 151, 205, 226, 234, 249, 266, 268, 390, 390], "ζ = 1/2*": [20, 28, 40, 41, 43, 48, 96, 97, 103, 115, 119, 122, 138, 144, 144, 151, 205, 225, 234, 248, 267, 268, 390, 392], "ζ = 3/4*": [23, 30, 40, 40, 54, 55, 88, 98, 107, 116, 119, 123, 139, 143, 146, 150, 209, 224, 234, 246, 268, 269, 391, 394], "ζ = 1": [17, 36, 36, 41, 55, 62, 83, 98, 108, 118, 118, 124, 139, 143, 148, 148, 211, 223, 235, 246, 268, 270, 392, 396]}, "(0, ζ, 0)": {"ζ = 0": [0, 0, 0, 36, 40, 41, 95, 101, 101, 116, 116, 127, 136, 145, 146, 150, 205, 225, 234, 249, 264, 269, 390, 399], "ζ = 1/4*": [13, 17, 27, 36, 40, 42, 94, 100, 102, 116, 116, 127, 136, 143, 148, 150, 207, 225, 234, 248, 265, 269, 390, 398], "ζ = 1/2*": [23, 28, 35, 43, 44, 47, 90, 99, 104, 116, 117, 127, 137, 143, 149, 150, 209, 224, 235, 247, 267, 269, 391, 396], "ζ = 3/4*": [23, 31, 35, 43, 51, 58, 86, 99, 107, 117, 118, 125, 138, 143, 148, 149, 211, 224, 235, 246, 268, 269, 391, 396], "ζ = 1": [17, 36, 36, 41, 55, 62, 83, 98, 108, 118, 118, 124, 139, 143, 148, 148, 211, 223, 235, 246, 268, 270, 392, 396]}, "(0, 0, ζ)": {"ζ = 0": [0, 0, 0, 36, 40, 41, 95, 101, 101, 116, 117, 125, 136, 145, 146, 150, 206, 225, 234, 249, 264, 269, 390, 396], "ζ = 1/8*": [7, 8, 20, 36, 40, 41, 95, 100, 101, 116, 117, 125, 136, 146, 146, 150, 205, 225, 234, 249, 264, 270, 389, 396], "ζ = 1/4*": [13, 14, 35, 38, 41, 42, 95, 98, 101, 116, 118, 126, 136, 146, 146, 151, 204, 226, 234, 250, 263, 270, 389, 396], "ζ = 3/8*": [17, 18, 35, 42, 43, 51, 95, 95, 101, 115, 119, 126, 136, 146, 148, 151, 202, 227, 234, 250, 262, 271, 389, 395], "ζ = 1/2": [19, 19, 34, 42, 44, 56, 94, 95, 101, 115, 120, 126, 136, 146, 148, 151, 202, 228, 234, 250, 262, 272, 389, 395]}}, "density_of_states": {"bin_width_cm-1": 20, "percent_of_modes": [1, 13, 11, 1, 8, 12, 9, 13, 0, 0, 4, 8, 4, 8, 0, 0, 0, 0, 0, 8]}, "mean_frequency_cm-1": 154, "mean_frequency_by_element_cm-1": {"Ag": 91, "Nb": 207, "Te": 114, "S": 262}, "debye_temperature_of_the_mean_frequency_K": 296, "widest_gap_cm-1": 117, "branch_groups": [{"branches": 6, "range_cm-1": [0, 65], "kinetic_energy_percent": {"Ag": 60, "Te": 29}}, {"branches": 6, "range_cm-1": [82, 128], "kinetic_energy_percent": {"Ag": 58, "Te": 22, "Nb": 14}}, {"branches": 4, "range_cm-1": [136, 152], "kinetic_energy_percent": {"Te": 56, "Ag": 37}}, {"branches": 1, "range_cm-1": [202, 211], "kinetic_energy_percent": {"Nb": 40, "Te": 39, "S": 16}}, {"branches": 2, "range_cm-1": [223, 235], "kinetic_energy_percent": {"S": 59, "Nb": 21, "Te": 12}}, {"branches": 1, "range_cm-1": [246, 250], "kinetic_energy_percent": {"S": 90}}, {"branches": 2, "range_cm-1": [262, 272], "kinetic_energy_percent": {"S": 75, "Nb": 18}}, {"branches": 2, "range_cm-1": [389, 400], "kinetic_energy_percent": {"S": 73, "Nb": 27}}], "zero_point_energy_meV_per_atom": 28.7, "vibrational_free_energy_meV_per_atom": {"50 K": 27, "100 K": 20, "200 K": -5, "298 K": -41, "600 K": -195, "1000 K": -458}, "vibrational_entropy_J_per_K_mol_atoms": {"50 K": 7.9, "100 K": 17.2, "200 K": 30.8, "298 K": 39.8, "600 K": 56.7, "1000 K": 69.3}, "isochoric_heat_capacity_J_per_K_mol_atoms": {"50 K": 10.0, "100 K": 16.8, "200 K": 21.9, "298 K": 23.4, "600 K": 24.5, "1000 K": 24.8}, "isochoric_specific_heat_at_298_K_J_per_g_K": 0.255, "mean_on_site_force_constant_N_per_m": {"Ag": 71, "Nb": 298, "Te": 123, "S": 146}, "rms_displacement_along_one_axis_at_298_K_Å": {"Ag": 0.166, "Nb": 0.104, "Te": 0.139, "S": 0.134}, "rms_displacement_along_one_axis_at_0_K_Å": {"Ag": 0.051, "Nb": 0.037, "Te": 0.043, "S": 0.054}, "rms_displacement_by_axis_at_298_K_Å": {"Ag": {"a": 0.161, "b": 0.169, "c": 0.17}, "Nb": {"a": 0.1, "b": 0.104, "c": 0.109}, "Te": {"a": 0.12, "b": 0.15, "c": 0.146}, "S": {"a": 0.144, "b": 0.122, "c": 0.137}}}, "ground_state": {"method": "r²SCAN+rVV10", "program": "dft", "energy_above_hull_meV_per_atom": 137, "magnetic_order": "none"}, "notes_on_the_results": {"notes": ["The zone's boundary is listed only where a wave doubles the cell. The softest mode there has 62% of its kinetic energy on Ag and 33% on Te. Ag moves furthest."]}, "run_times": {"this_property": ["r²SCAN+rVV10 single point (8 atoms, 128 k-points): 25 s on 4 vCPUs (AMD EPYC).", "r²SCAN+rVV10 single point, 63 runs: from 7 s (8 atoms, 128 k-points) to 65 s (16 atoms, 64 k-points) on 16 vCPUs, summing to 20 min.", "r²SCAN DFPT permittivity and Born charges with their ground state (8 atoms, 105 k-points, further k-points of its own for the field's response): 25 s on 16 vCPUs (AMD EPYC).", "phonopy, phonon spectrum and thermal properties from given force constants (8 atoms): 2 s on 4 vCPUs (Intel Xeon).", "phonopy, phonon density of states from given force constants (8 atoms): 1 s on 4 vCPUs (Intel Xeon).", "phonopy, phonon dispersion from given force constants (8 atoms): 1 s on 4 vCPUs (Intel Xeon).", "Together these used 5.4 vCPU-hours."]}}